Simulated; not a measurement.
{"formula": "UNb3O10", "space_group": "Fddd", "property": "band gap", "method": {"name": "HSE06, without phonons or spin–orbit coupling", "program": "dft", "known_error": "We have no test on such magnets, and in our tests on four magnetic dioxides of actinides HSE06 missed the measured gap by 0.3 eV on average."}, "notes": ["HSE06's band edges were sought on its k-mesh, at points where the ground state's bands lie at or near their edges, and where its own levels pointed to a narrower gap. So a place that symmetry doesn't fix is usually taken from those bands, and is only rough.", "Spin–orbit coupling, which is left out, splits a partly filled f shell, and may change this gap markedly.", "Coordinates of k are in the reciprocal axes of the conventional cell.", "The remaining notes are on the crystal's structure and ground state.", "The ground state's moments on uranium are the spins alone, without the orbital moments that spin–orbit coupling brings. The real moments on uranium, and their order, may be quite different, or they may vanish.", "r²SCAN+U can choose the wrong magnetic order, or give one to a crystal that really has none."], "caution": "The crystal's structure or ground state is in some doubt; see the notes after the results.", "structure": {"origin_choice": 2, "cell": {"a": 7.449, "b": 12.857, "c": 15.871}, "sites": [["U", "8a", 0.125, 0.125, 0.125], ["Nb", "8b", 0.125, 0.125, 0.625], ["Nb", "16g", 0.125, 0.125, 0.3849], ["O", "16f", 0.125, 0.3271, 0.125], ["O", "16g", 0.125, 0.125, 0.0071], ["O", "16g", 0.125, 0.125, 0.5004], ["O", "32h", 0.0712, 0.2735, 0.8779]], "relaxed_in": "r²SCAN+U (U = 1 eV on uranium)", "starting_structure": "a measured one from the Crystallography Open Database"}, "values": {"band_gap_eV": 2.26, "gap_type": "direct", "valence_top_at": "near k = (0, 0, 0.4)", "conduction_bottom_at": "near k = (0, 0, 0.4)", "least_direct_gap_eV": 2.26, "band_gap_with_spin_orbit_eV": null, "sizes_of_the_largest_moments_within_atomic_spheres_μB": {"U": 0.77}}, "ground_state": {"method": "r²SCAN+U", "program": "dft", "energy_above_hull_meV_per_atom": 3, "band_gap_eV": 1.33, "band_gap_with_spin_orbit_eV": 1.2, "magnetic_order": "ferromagnetic", "kind_of_order_is_decided_in_this_method": false}, "notes_on_the_results": {"notes": ["Both edges belong to the majority spin.", "The valence bands are as high at Γ, to within 0.01 eV.", "HSE06 with spin–orbit coupling isn't set up here for magnets. The change that the coupling makes in r²SCAN+U would leave a gap of 2.13 eV, but what it does to this partly filled shell there needn't hold in HSE06.", "The remaining notes are on the crystal's structure and ground state.", "The magnetic order is undecided, since the lowest states are too close to rank with confidence."]}, "run_times": {"this_property": ["HSE06 single point with band energies, 2 runs (28 atoms, 3×3×3 k-mesh, bands at 6 k-points, spin-polarised): 7.1 to 7.2 min each on 16 vCPUs (AMD EPYC).", "PBEsol+U single point, 2 runs (28 atoms, 2×2×2 k-mesh, spin-polarised): 16 to 19 s each on 4 vCPUs (AMD EPYC).", "PBEsol+U search for the lowest filling of the orbitals (28 atoms, 2×2×2 k-mesh, spin-polarised, light settings): 2.4 min on 4 vCPUs (AMD EPYC).", "Together these used 4.0 vCPU-hours."]}}